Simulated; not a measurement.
{"formula": "Cs4ICl3", "space_group": "Cmmm", "property": "vacancy", "of": {"defect": "Cl vacancy", "site": ["Cl", "4e", 0.25, 0.25, 0], "charge": 0}, "method": {"name": "r²SCAN+rVV10 supercell, relaxed in a fixed cell", "program": "dft", "known_error": "In 25 pure metals the vacancy's energy was 0.3 eV from the measured one on average and up to 1.1 eV off, and five vacancies other than O's in compounds with a gap were 0.2 to 1.1 eV too low; no alloy or metallic compound was checked, and of magnetic compounds only two oxides, whose O vacancies were 0.3 and 0.9 eV too high."}, "notes": ["It is in a supercell of 64 atoms that repeats every 14.2 Å.", "In the compound the chemical potential of Cl is at most its element's, and wherever it is lower, the vacancy costs less by as much.", "Only the neutral defect was calculated, though in a crystal with a gap a charged one may cost less.", "An element's sites are numbered in the order in which the structure lists them.", "The values leave out spin–orbit coupling.", "The remaining notes are on the crystal's structure and ground state.", "The gap of a halide in r²SCAN+rVV10 is typically 25 to 35% too narrow, by our tests.", "With spin–orbit coupling a gap in r²SCAN+rVV10 is usually too narrow, so it needn't be nearer the real one than the gap without."], "values": {"formation_energy_with_its_atom_put_in_its_element_eV": 4.73, "the_same_with_no_atom_moved_eV": 4.77, "element_as": "Cl₂ molecules", "change_of_net_moment_muB": 1.0}, "structure": {"cell": {"a": 10.066, "b": 14.25, "c": 5.037}, "sites": [["Cs", "4g", 0.2292, 0, 0], ["Cs", "4j", 0, 0.2402, 0.5], ["I", "2c", 0.5, 0, 0.5], ["Cl", "2d", 0, 0, 0.5], ["Cl", "4e", 0.25, 0.25, 0]], "relaxed_in": "r²SCAN+rVV10", "starting_structure": "a calculated one from the Alexandria database"}, "ground_state": {"method": "r²SCAN+rVV10", "program": "dft", "energy_above_hull_meV_per_atom": 58, "magnetic_order": "none"}, "notes_on_the_results": {"notes": ["Of the sites that DFT relaxed, the cheapest is Cl2.", "Relaxing moves the nearest atoms: 6 Cs by 0.10 Å outwards on average.", "The crystal's gap in r²SCAN+rVV10 is 4.64 eV, and the vacancy leaves 1.0 electrons in it, about 3.9 eV above the valence band.", "A learned potential (PET-OMat) gave DFT its first guesses, and found no other low minimum by pushing the atoms around this vacancy. Also relaxed: Cl1, 0.07 eV higher (its largest move is I's 0.02 Å and its highest filled level lies about 3.7 eV above the valence band)."]}, "run_times": {"this_property": ["The learned potential PET-OMat, relaxations of a supercell with a vacancy (63 atoms, 2 defect positions): 55 s on 16 vCPUs (AMD EPYC).", "r²SCAN+rVV10 relaxation in a fixed cell, 5 runs (2 k-points): from 17 s (63 atoms, 4 steps) to 64 s (63 atoms, spin-polarised, 4 steps) on 16 vCPUs, summing to 3.0 min.", "r²SCAN+rVV10 single point, 8 runs (63 atoms, spin-polarised): from 12 s (2 k-points) to 68 s (8 k-points) on 16 vCPUs, summing to 5.3 min.", "r²SCAN+rVV10 single point (8 atoms, 64 k-points): 15 s on 4 vCPUs (Intel Xeon).", "Together these used 2.5 vCPU-hours.", "Its runs, timed or not, include those on the perfect crystal, but not any shared ones behind its element's energy."]}}